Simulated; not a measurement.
{"material": "amorphous LuPO₄ on 4H-SiC", "family": "amorphous insulators on GaN and silicon carbide", "design": {"channel": "4H-SiC", "host": "Lu", "guest": "P", "share": 0.5, "nitrogen": 0}, "what": "one periodic stack of amorphous LuPO₄ and 4H-SiC(0001), with two interfaces", "formula": "Lu16C120H24O76P16Si120", "method": "Quenched from the melt with the learned potential PET-MAD, and partly relaxed in r²SCAN with the channel's inner planes held. The barriers use this stack's line-up, HSE06 edges for the channel, and dielectric-dependent PBE0 edges for the vibrating glass. The channel is two mirrored halves, whose backs are capped with hydrogen and face each other across a gap.", "check_against_measurements": {"summary": "Barriers for holes were compared with 18 photoemission values from three groups, mostly of simple oxides on GaN. A change of insulator within one group's values was 0.63 eV off, against 1.03 eV for predicting no change, but among the metal oxides alone it was hardly better than predicting no change. Barriers for electrons failed the same check (1.6 eV off, no better than no change), and oxynitrides, the interface's own dipole and the other properties are unchecked.", "properties": {"barrier for holes": {"bar": "missed, with an error in a change of 0.63 eV, where 0.5 was allowed and predicting no change gives 1.03", "least_change_taken_as_resolved": "0.65 eV"}}, "failed": {"barrier for electrons": "an error in a change of 1.63 eV, against a bar of 0.50 and 1.60 for predicting no change"}}, "known_limit": "Against 12 measured cases on GaN and SiC, ten of this method's conduction edges were within about 0.8 eV, as often high as low. MgO's was about 3 eV too low, and that of an oxide of Al and Ti 1.5 eV too high. So a change in the barrier for electrons between insulators was no better than predicting none.", "caveats": ["By our own rule, a cell is partly crystallised if its cations' strongest Bragg peak is over half a perfect crystal's. Glassy ones have 0.15 to 0.4 of it, and some lie between.", "The hybrid's gaps of these glasses can miss those of real films by about 2 eV either way. Silica's is 9.9 eV against a measured 8.9 (Afanas'ev and Stesmans, 2000), and MgO's barriers on GaN are 2.3 eV for holes and 0.1 for electrons, against a measured 1.2 and 2.8 (Supardan and colleagues, 2019)."], "quench_ps": 13.8, "partly_crystallised": false, "strongest_bragg_peak_of_the_cations": 0.233, "barriers_ev": {"electrons": 2.899, "holes": 2.073}, "r2scan_gap_at_one_k_point_ev": 0.001, "largest_force_left_ev_angstrom": 0.05, "structure_from_learned_potential": {"lattice_angstrom": [[9.228, 5.328, 0.0], [-9.228, 5.328, 0.0], [0.0, 0.0, 44.62]], "sites_fractional": [["Si", 0.9973, 0.4981, 0.616], ["Si", 0.1614, 0.8388, 0.6174], ["Si", 0.9981, 0.0059, 0.6142], ["Si", 0.1676, 0.3337, 0.6115], ["Si", 0.3345, 0.6706, 0.616], ["Si", 0.333, 0.1716, 0.6121], ["Si", 0.4977, 0.4997, 0.6118], ["Si", 0.6672, 0.8365, 0.6138], ["Si", 0.4991, 0.0038, 0.6149], ["Si", 0.6682, 0.3336, 0.614], ["Si", 0.8314, 0.6663, 0.6144], ["Si", 0.827, 0.162, 0.614], ["C", 0.1645, 0.6699, 0.6027], ["C", 0.3294, 0.0013, 0.6011], ["C", 0.1672, 0.1688, 0.5981], ["C", 0.3328, 0.5032, 0.5993], ["C", 0.4993, 0.836, 0.6004], ["C", 0.5016, 0.3354, 0.5989], ["C", 0.6639, 0.6668, 0.6], ["C", 0.831, 0.9998, 0.5988], ["C", 0.6645, 0.1675, 0.599], ["C", 0.8347, 0.5006, 0.5999], ["C", 0.9977, 0.8358, 0.6008], ["C", 0.999, 0.3327, 0.6009], ["Si", 0.1658, 0.6676, 0.5591], ["Si", 0.3321, 0.9996, 0.5583], ["Si", 0.1665, 0.1666, 0.5569], ["Si", 0.3334, 0.501, 0.5574], ["Si", 0.5001, 0.834, 0.5583], ["Si", 0.5006, 0.3335, 0.5572], ["Si", 0.6662, 0.6668, 0.5577], ["Si", 0.8326, 0.9997, 0.5575], ["Si", 0.6662, 0.1665, 0.5577], ["Si", 0.8341, 0.5, 0.5581], ["Si", 0.0001, 0.8337, 0.5585], ["Si", 0.9994, 0.3333, 0.5581], ["C", 0.1667, 0.5, 0.5438], ["C", 0.3333, 0.8333, 0.5438], ["C", 0.1667, 1.0, 0.5438], ["C", 0.3333, 0.3333, 0.5438], ["C", 0.5, 0.6667, 0.5438], ["C", 0.5, 0.1667, 0.5438], ["C", 0.6667, 0.5, 0.5438], ["C", 0.8333, 0.8333, 0.5438], ["C", 0.6667, 1.0, 0.5438], ["C", 0.8333, 0.3333, 0.5438], ["C", 0.0, 0.6667, 0.5438], ["C", 0.0, 0.1667, 0.5438], ["Si", 0.1667, 0.5, 0.5013], ["Si", 0.3333, 0.8333, 0.5013], ["Si", 0.1667, 1.0, 0.5013], ["Si", 0.3333, 0.3333, 0.5013], ["Si", 0.5, 0.6667, 0.5013], ["Si", 0.5, 0.1667, 0.5013], ["Si", 0.6667, 0.5, 0.5013], ["Si", 0.8333, 0.8333, 0.5013], ["Si", 0.6667, 1.0, 0.5013], ["Si", 0.8333, 0.3333, 0.5013], ["Si", 0.0, 0.6667, 0.5013], ["Si", 0.0, 0.1667, 0.5013], ["C", 0.1667, 0.6667, 0.4872], ["C", 0.3333, 0.0, 0.4872], ["C", 0.1667, 0.1667, 0.4872], ["C", 0.3333, 0.5, 0.4872], ["C", 0.5, 0.8333, 0.4872], ["C", 0.5, 0.3333, 0.4872], ["C", 0.6667, 0.6667, 0.4872], ["C", 0.8333, 0.0, 0.4872], ["C", 0.6667, 0.1667, 0.4872], ["C", 0.8333, 0.5, 0.4872], ["C", 0.0, 0.8333, 0.4872], ["C", 0.0, 0.3333, 0.4872], ["Si", 0.1667, 0.6667, 0.4449], ["Si", 0.3333, 0.0, 0.4449], ["Si", 0.1667, 0.1667, 0.4449], ["Si", 0.3333, 0.5, 0.4449], ["Si", 0.5, 0.8333, 0.4449], ["Si", 0.5, 0.3333, 0.4449], ["Si", 0.6667, 0.6667, 0.4449], ["Si", 0.8333, 0.0, 0.4449], ["Si", 0.6667, 0.1667, 0.4449], ["Si", 0.8333, 0.5, 0.4449], ["Si", 0.0, 0.8333, 0.4449], ["Si", 0.0, 0.3333, 0.4449], ["C", 1.0, 0.5, 0.4309], ["C", 0.1667, 0.8333, 0.4309], ["C", 0.0, 0.0, 0.4309], ["C", 0.1667, 0.3333, 0.4309], ["C", 0.3333, 0.6667, 0.4309], ["C", 0.3333, 0.1667, 0.4309], ["C", 0.5, 0.5, 0.4309], ["C", 0.6667, 0.8333, 0.4309], ["C", 0.5, 1.0, 0.4309], ["C", 0.6667, 0.3333, 0.4309], ["C", 0.8333, 0.6667, 0.4309], ["C", 0.8333, 0.1667, 0.4309], ["Si", 1.0, 0.5, 0.3885], ["Si", 0.1667, 0.8333, 0.3885], ["Si", 0.0, 0.0, 0.3885], ["Si", 0.1667, 0.3333, 0.3885], ["Si", 0.3333, 0.6667, 0.3885], ["Si", 0.3333, 0.1667, 0.3885], ["Si", 0.5, 0.5, 0.3885], ["Si", 0.6667, 0.8333, 0.3885], ["Si", 0.5, 1.0, 0.3885], ["Si", 0.6667, 0.3333, 0.3885], ["Si", 0.8333, 0.6667, 0.3885], ["Si", 0.8333, 0.1667, 0.3885], ["C", 0.1667, 0.6667, 0.3743], ["C", 0.3333, 0.0, 0.3743], ["C", 0.1667, 0.1667, 0.3743], ["C", 0.3333, 0.5, 0.3743], ["C", 0.5, 0.8333, 0.3743], ["C", 0.5, 0.3333, 0.3743], ["C", 0.6667, 0.6667, 0.3743], ["C", 0.8333, 0.0, 0.3743], ["C", 0.6667, 0.1667, 0.3743], ["C", 0.8333, 0.5, 0.3743], ["C", 0.0, 0.8333, 0.3743], ["C", 0.0, 0.3333, 0.3743], ["H", 0.1667, 0.6667, 0.3503], ["H", 0.3333, 0.0, 0.3503], ["H", 0.1667, 0.1667, 0.3503], ["H", 0.3333, 0.5, 0.3503], ["H", 0.5, 0.8333, 0.3503], ["H", 0.5, 0.3333, 0.3503], ["H", 0.6667, 0.6667, 0.3503], ["H", 0.8333, 0.0, 0.3503], ["H", 0.6667, 0.1667, 0.3503], ["H", 0.8333, 0.5, 0.3503], ["H", 0.0, 0.8333, 0.3503], ["H", 0.0, 0.3333, 0.3503], ["Si", 0.0025, 0.5047, 0.9986], ["Si", 0.1663, 0.836, 0.0079], ["Si", 0.0024, 0.0072, 0.9983], ["Si", 0.169, 0.3383, 0.9996], ["Si", 0.3363, 0.6697, 0.9982], ["Si", 0.3324, 0.1696, 0.9996], ["Si", 0.5016, 0.5019, 0.9985], ["Si", 0.6685, 0.8368, 0.9996], ["Si", 0.4974, 0.0006, 0.0007], ["Si", 0.6705, 0.3362, 0.9999], ["Si", 0.8323, 0.6699, 0.9973], ["Si", 0.8297, 0.1684, 0.0001], ["C", 0.1695, 0.6694, 0.014], ["C", 0.3328, 0.0028, 0.015], ["C", 0.167, 0.1705, 0.0143], ["C", 0.3351, 0.5045, 0.0139], ["C", 0.5003, 0.8348, 0.014], ["C", 0.5032, 0.3348, 0.0136], ["C", 0.6677, 0.6696, 0.0135], ["C", 0.8341, 0.0044, 0.0136], ["C", 0.6652, 0.1683, 0.0144], ["C", 0.8351, 0.5041, 0.013], ["C", 0.9992, 0.8366, 0.0137], ["C", 0.9983, 0.3351, 0.0133], ["Si", 0.1673, 0.6662, 0.0569], ["Si", 0.3336, 0.0011, 0.0574], ["Si", 0.1666, 0.1678, 0.056], ["Si", 0.3343, 0.5011, 0.0559], ["Si", 0.5002, 0.8327, 0.0561], ["Si", 0.5009, 0.3341, 0.0559], ["Si", 0.6665, 0.6667, 0.0557], ["Si", 0.8337, 0.0013, 0.056], ["Si", 0.6668, 0.1671, 0.0565], ["Si", 0.833, 0.5006, 0.0557], ["Si", 0.999, 0.8339, 0.0567], ["Si", 0.9993, 0.333, 0.0559], ["C", 0.1667, 0.5, 0.0704], ["C", 0.3333, 0.8333, 0.0704], ["C", 0.1667, 1.0, 0.0704], ["C", 0.3333, 0.3333, 0.0704], ["C", 0.5, 0.6667, 0.0704], ["C", 0.5, 0.1667, 0.0704], ["C", 0.6667, 0.5, 0.0704], ["C", 0.8333, 0.8333, 0.0704], ["C", 0.6667, 1.0, 0.0704], ["C", 0.8333, 0.3333, 0.0704], ["C", 0.0, 0.6667, 0.0704], ["C", 0.0, 0.1667, 0.0704], ["Si", 0.1667, 0.5, 0.1129], ["Si", 0.3333, 0.8333, 0.1129], ["Si", 0.1667, 1.0, 0.1129], ["Si", 0.3333, 0.3333, 0.1129], ["Si", 0.5, 0.6667, 0.1129], ["Si", 0.5, 0.1667, 0.1129], ["Si", 0.6667, 0.5, 0.1129], ["Si", 0.8333, 0.8333, 0.1129], ["Si", 0.6667, 1.0, 0.1129], ["Si", 0.8333, 0.3333, 0.1129], ["Si", 0.0, 0.6667, 0.1129], ["Si", 0.0, 0.1667, 0.1129], ["C", 0.1667, 0.6667, 0.127], ["C", 0.3333, 0.0, 0.127], ["C", 0.1667, 0.1667, 0.127], ["C", 0.3333, 0.5, 0.127], ["C", 0.5, 0.8333, 0.127], ["C", 0.5, 0.3333, 0.127], ["C", 0.6667, 0.6667, 0.127], ["C", 0.8333, 0.0, 0.127], ["C", 0.6667, 0.1667, 0.127], ["C", 0.8333, 0.5, 0.127], ["C", 0.0, 0.8333, 0.127], ["C", 0.0, 0.3333, 0.127], ["Si", 0.1667, 0.6667, 0.1693], ["Si", 0.3333, 0.0, 0.1693], ["Si", 0.1667, 0.1667, 0.1693], ["Si", 0.3333, 0.5, 0.1693], ["Si", 0.5, 0.8333, 0.1693], ["Si", 0.5, 0.3333, 0.1693], ["Si", 0.6667, 0.6667, 0.1693], ["Si", 0.8333, 0.0, 0.1693], ["Si", 0.6667, 0.1667, 0.1693], ["Si", 0.8333, 0.5, 0.1693], ["Si", 0.0, 0.8333, 0.1693], ["Si", 0.0, 0.3333, 0.1693], ["C", 1.0, 0.5, 0.1833], ["C", 0.1667, 0.8333, 0.1833], ["C", 0.0, 0.0, 0.1833], ["C", 0.1667, 0.3333, 0.1833], ["C", 0.3333, 0.6667, 0.1833], ["C", 0.3333, 0.1667, 0.1833], ["C", 0.5, 0.5, 0.1833], ["C", 0.6667, 0.8333, 0.1833], ["C", 0.5, 1.0, 0.1833], ["C", 0.6667, 0.3333, 0.1833], ["C", 0.8333, 0.6667, 0.1833], ["C", 0.8333, 0.1667, 0.1833], ["Si", 1.0, 0.5, 0.2257], ["Si", 0.1667, 0.8333, 0.2257], ["Si", 0.0, 0.0, 0.2257], ["Si", 0.1667, 0.3333, 0.2257], ["Si", 0.3333, 0.6667, 0.2257], ["Si", 0.3333, 0.1667, 0.2257], ["Si", 0.5, 0.5, 0.2257], ["Si", 0.6667, 0.8333, 0.2257], ["Si", 0.5, 1.0, 0.2257], ["Si", 0.6667, 0.3333, 0.2257], ["Si", 0.8333, 0.6667, 0.2257], ["Si", 0.8333, 0.1667, 0.2257], ["C", 0.1667, 0.6667, 0.2399], ["C", 0.3333, 0.0, 0.2399], ["C", 0.1667, 0.1667, 0.2399], ["C", 0.3333, 0.5, 0.2399], ["C", 0.5, 0.8333, 0.2399], ["C", 0.5, 0.3333, 0.2399], ["C", 0.6667, 0.6667, 0.2399], ["C", 0.8333, 0.0, 0.2399], ["C", 0.6667, 0.1667, 0.2399], ["C", 0.8333, 0.5, 0.2399], ["C", 0.0, 0.8333, 0.2399], ["C", 0.0, 0.3333, 0.2399], ["H", 0.1667, 0.6667, 0.2638], ["H", 0.3333, 0.0, 0.2638], ["H", 0.1667, 0.1667, 0.2638], ["H", 0.3333, 0.5, 0.2638], ["H", 0.5, 0.8333, 0.2638], ["H", 0.5, 0.3333, 0.2638], ["H", 0.6667, 0.6667, 0.2638], ["H", 0.8333, 0.0, 0.2638], ["H", 0.6667, 0.1667, 0.2638], ["H", 0.8333, 0.5, 0.2638], ["H", 0.0, 0.8333, 0.2638], ["H", 0.0, 0.3333, 0.2638], ["O", 0.9924, 0.0026, 0.9628], ["O", 0.413, 0.8539, 0.8271], ["Lu", 0.3065, 0.0611, 0.7685], ["O", 0.9365, 0.2977, 0.6948], ["O", 0.3732, 0.9037, 0.7734], ["O", 0.0054, 0.8404, 0.9033], ["P", 0.9514, 0.5776, 0.8022], ["O", 0.8039, 0.17, 0.9617], ["P", 0.7584, 0.259, 0.9412], ["O", 0.8103, 0.1506, 0.6493], ["O", 0.6338, 0.6846, 0.6948], ["O", 0.1192, 0.5325, 0.8843], ["O", 0.9245, 0.2289, 0.8097], ["P", 0.3312, 0.3359, 0.6631], ["O", 0.084, 0.9166, 0.7556], ["O", 0.6316, 0.0101, 0.7931], ["O", 0.495, 0.0135, 0.6505], ["O", 0.9076, 0.0353, 0.901], ["O", 0.8294, 0.9479, 0.6963], ["O", 0.7484, 0.2033, 0.8467], ["O", 0.0216, 0.5163, 0.9633], ["O", 0.2501, 0.1526, 0.8038], ["O", 0.6969, 0.3334, 0.9617], ["P", 0.4574, 0.5088, 0.8327], ["Lu", 0.7241, 0.2484, 0.7969], ["O", 0.8357, 0.4552, 0.8224], ["O", 0.1283, 0.5612, 0.7007], ["O", 0.4012, 0.7595, 0.8933], ["O", 0.3715, 0.5218, 0.9097], ["O", 0.1789, 0.899, 0.8593], ["P", 0.0399, 0.1598, 0.8878], ["O", 0.1604, 0.0353, 0.6939], ["O", 0.3075, 0.4575, 0.8192], ["Lu", 0.8956, 0.4275, 0.8712], ["O", 0.8236, 0.8249, 0.7555], ["O", 0.4861, 0.998, 0.9651], ["O", 0.0143, 0.1021, 0.7409], ["O", 0.0077, 0.0365, 0.6486], ["O", 0.3357, 0.2038, 0.6491], ["Lu", 0.686, 0.5101, 0.682], ["O", 0.0035, 0.7671, 0.7016], ["O", 0.1293, 0.2797, 0.9096], ["O", 0.6734, 0.4926, 0.7349], ["O", 0.9759, 0.2342, 0.8641], ["P", 0.5869, 0.3235, 0.7358], ["O", 0.1557, 0.8517, 0.6542], ["P", 0.469, 0.6589, 0.8926], ["P", 0.5564, 0.2217, 0.8945], ["P", 0.8513, 0.1474, 0.8397], ["O", 0.6679, 0.2585, 0.7519], ["O", 0.7915, 0.9887, 0.8394], ["O", 0.1778, 0.3503, 0.9636], ["O", 0.6839, 0.3675, 0.8868], ["O", 0.934, 0.5091, 0.7707], ["O", 0.8178, 0.6537, 0.6496], ["Lu", 0.6589, 0.1491, 0.6796], ["O", 0.9917, 0.4822, 0.6526], ["O", 0.4745, 0.471, 0.65], ["O", 0.6754, 0.836, 0.6499], ["O", 0.4969, 0.4893, 0.963], ["Lu", 0.7937, 0.8136, 0.8132], ["O", 0.6711, 0.8487, 0.9631], ["O", 0.6189, 0.7504, 0.9063], ["O", 0.3843, 0.6382, 0.7331], ["O", 0.6676, 0.3329, 0.65], ["O", 0.4772, 0.1089, 0.8079], ["Lu", 0.339, 0.3246, 0.9361], ["O", 0.8645, 0.4851, 0.7], ["Lu", 0.1392, 0.2637, 0.7954], ["O", 0.2762, 0.8887, 0.704], ["O", 0.5704, 0.2764, 0.7026], ["Lu", 0.1409, 0.4818, 0.9296], ["Lu", 0.9011, 0.6656, 0.7432], ["O", 0.3274, 0.1638, 0.9643], ["P", 0.0164, 0.8124, 0.8707], ["O", 0.3356, 0.6784, 0.9613], ["Lu", 0.2264, 0.7192, 0.8558], ["P", 0.3769, 0.5228, 0.7536], ["P", 0.9826, 0.4561, 0.6883], ["Lu", 0.3444, 0.7372, 0.6954], ["O", 0.5853, 0.6107, 0.8132], ["O", 0.1954, 0.3369, 0.6489], ["O", 0.3153, 0.3362, 0.6957], ["P", 0.6814, 0.8383, 0.6855], ["O", 0.1382, 0.1325, 0.8675], ["O", 0.3411, 0.6682, 0.6515], ["O", 0.6244, 0.1546, 0.92], ["O", 0.4326, 0.2395, 0.906], ["O", 0.5797, 0.8968, 0.6948], ["Lu", 0.8487, 0.8478, 0.9322], ["P", 0.4731, 0.9578, 0.801], ["O", 0.8808, 0.3456, 0.9197], ["O", 0.9095, 0.6952, 0.7962], ["P", 0.1458, 0.8891, 0.6893], ["O", 0.4652, 0.3822, 0.8458], ["O", 0.4383, 0.2675, 0.7498], ["P", 0.9698, 0.9665, 0.7596], ["O", 0.8372, 0.6857, 0.9619], ["O", 0.9672, 0.0128, 0.7923], ["O", 0.4748, 0.6244, 0.8588], ["O", 0.1014, 0.6313, 0.815], ["Lu", 0.5077, 0.8571, 0.9379], ["O", 0.9151, 0.8357, 0.8509], ["Lu", 0.3276, 0.1415, 0.8475], ["O", 0.4918, 0.1057, 0.8709], ["O", 0.9826, 0.6553, 0.8665], ["O", 0.2209, 0.3971, 0.757], ["Lu", 0.0259, 0.1372, 0.6906]]}, "structure_after_r2scan": {"lattice_angstrom": [[9.228, 5.328, 0.0], [-9.228, 5.328, 0.0], [0.0, 0.0, 44.62]], "sites_fractional": [["Si", 0.9994, 0.4975, 0.6163], ["Si", 0.1639, 0.8376, 0.6174], ["Si", 0.0008, 0.007, 0.6149], ["Si", 0.1685, 0.3334, 0.6117], ["Si", 0.3361, 0.6694, 0.6162], ["Si", 0.3339, 0.1705, 0.6123], ["Si", 0.4986, 0.4988, 0.6122], ["Si", 0.6689, 0.8361, 0.6145], ["Si", 0.4995, 0.0025, 0.6151], ["Si", 0.669, 0.3333, 0.6143], ["Si", 0.8326, 0.6657, 0.6151], ["Si", 0.829, 0.1629, 0.6145], ["C", 0.1652, 0.6685, 0.6028], ["C", 0.3297, 0.0001, 0.6011], ["C", 0.1675, 0.1678, 0.5983], ["C", 0.3335, 0.5021, 0.5994], ["C", 0.5004, 0.8347, 0.6007], ["C", 0.502, 0.3344, 0.5991], ["C", 0.6647, 0.6662, 0.6005], ["C", 0.8316, 0.9992, 0.5992], ["C", 0.6644, 0.1661, 0.5992], ["C", 0.8357, 0.4996, 0.6003], ["C", 0.9984, 0.8349, 0.6014], ["C", 0.9996, 0.332, 0.601], ["Si", 0.1663, 0.6675, 0.5592], ["Si", 0.3326, 0.9998, 0.5584], ["Si", 0.1668, 0.1667, 0.5571], ["Si", 0.3339, 0.5012, 0.5575], ["Si", 0.5006, 0.8341, 0.5585], ["Si", 0.501, 0.3337, 0.5574], ["Si", 0.6665, 0.6668, 0.558], ["Si", 0.8333, 0.0, 0.5577], ["Si", 0.6667, 0.1667, 0.5578], ["Si", 0.8345, 0.5002, 0.5583], ["Si", 0.0003, 0.834, 0.5587], ["Si", 0.9998, 0.3333, 0.5582], ["C", 0.1667, 0.5, 0.5438], ["C", 0.3333, 0.8333, 0.5438], ["C", 0.1667, 1.0, 0.5438], ["C", 0.3333, 0.3333, 0.5438], ["C", 0.5, 0.6667, 0.5438], ["C", 0.5, 0.1667, 0.5438], ["C", 0.6667, 0.5, 0.5438], ["C", 0.8333, 0.8333, 0.5438], ["C", 0.6667, 1.0, 0.5438], ["C", 0.8333, 0.3333, 0.5438], ["C", 0.0, 0.6667, 0.5438], ["C", 0.0, 0.1667, 0.5438], ["Si", 0.1667, 0.5, 0.5013], ["Si", 0.3333, 0.8333, 0.5013], ["Si", 0.1667, 1.0, 0.5013], ["Si", 0.3333, 0.3333, 0.5013], ["Si", 0.5, 0.6667, 0.5013], ["Si", 0.5, 0.1667, 0.5013], ["Si", 0.6667, 0.5, 0.5013], ["Si", 0.8333, 0.8333, 0.5013], ["Si", 0.6667, 1.0, 0.5013], ["Si", 0.8333, 0.3333, 0.5013], ["Si", 0.0, 0.6667, 0.5013], ["Si", 0.0, 0.1667, 0.5013], ["C", 0.1667, 0.6667, 0.4872], ["C", 0.3333, 0.0, 0.4872], ["C", 0.1667, 0.1667, 0.4872], ["C", 0.3333, 0.5, 0.4872], ["C", 0.5, 0.8333, 0.4872], ["C", 0.5, 0.3333, 0.4872], ["C", 0.6667, 0.6667, 0.4872], ["C", 0.8333, 0.0, 0.4872], ["C", 0.6667, 0.1667, 0.4872], ["C", 0.8333, 0.5, 0.4872], ["C", 0.0, 0.8333, 0.4872], ["C", 0.0, 0.3333, 0.4872], ["Si", 0.1667, 0.6667, 0.4449], ["Si", 0.3333, 0.0, 0.4449], ["Si", 0.1667, 0.1667, 0.4449], ["Si", 0.3333, 0.5, 0.4449], ["Si", 0.5, 0.8333, 0.4449], ["Si", 0.5, 0.3333, 0.4449], ["Si", 0.6667, 0.6667, 0.4449], ["Si", 0.8333, 0.0, 0.4449], ["Si", 0.6667, 0.1667, 0.4449], ["Si", 0.8333, 0.5, 0.4449], ["Si", 0.0, 0.8333, 0.4449], ["Si", 0.0, 0.3333, 0.4449], ["C", 1.0, 0.5, 0.4309], ["C", 0.1667, 0.8333, 0.4309], ["C", 0.0, 0.0, 0.4309], ["C", 0.1667, 0.3333, 0.4309], ["C", 0.3333, 0.6667, 0.4309], ["C", 0.3333, 0.1667, 0.4309], ["C", 0.5, 0.5, 0.4309], ["C", 0.6667, 0.8333, 0.4309], ["C", 0.5, 1.0, 0.4309], ["C", 0.6667, 0.3333, 0.4309], ["C", 0.8333, 0.6667, 0.4309], ["C", 0.8333, 0.1667, 0.4309], ["Si", 1.0, 0.5, 0.3885], ["Si", 0.1667, 0.8333, 0.3885], ["Si", 0.0, 0.0, 0.3885], ["Si", 0.1667, 0.3333, 0.3885], ["Si", 0.3333, 0.6667, 0.3885], ["Si", 0.3333, 0.1667, 0.3885], ["Si", 0.5, 0.5, 0.3885], ["Si", 0.6667, 0.8333, 0.3885], ["Si", 0.5, 1.0, 0.3885], ["Si", 0.6667, 0.3333, 0.3885], ["Si", 0.8333, 0.6667, 0.3885], ["Si", 0.8333, 0.1667, 0.3885], ["C", 0.1667, 0.6667, 0.3743], ["C", 0.3333, 0.0, 0.3743], ["C", 0.1667, 0.1667, 0.3743], ["C", 0.3333, 0.5, 0.3743], ["C", 0.5, 0.8333, 0.3743], ["C", 0.5, 0.3333, 0.3743], ["C", 0.6667, 0.6667, 0.3743], ["C", 0.8333, 0.0, 0.3743], ["C", 0.6667, 0.1667, 0.3743], ["C", 0.8333, 0.5, 0.3743], ["C", 0.0, 0.8333, 0.3743], ["C", 0.0, 0.3333, 0.3743], ["H", 0.1667, 0.6667, 0.3503], ["H", 0.3333, 0.0, 0.3503], ["H", 0.1667, 0.1667, 0.3503], ["H", 0.3333, 0.5, 0.3503], ["H", 0.5, 0.8333, 0.3503], ["H", 0.5, 0.3333, 0.3503], ["H", 0.6667, 0.6667, 0.3503], ["H", 0.8333, 0.0, 0.3503], ["H", 0.6667, 0.1667, 0.3503], ["H", 0.8333, 0.5, 0.3503], ["H", 0.0, 0.8333, 0.3503], ["H", 0.0, 0.3333, 0.3503], ["Si", 0.0036, 0.5025, 0.9986], ["Si", 0.1663, 0.8333, 0.0074], ["Si", 0.0009, 0.0015, 0.9981], ["Si", 0.1686, 0.3344, 0.9995], ["Si", 0.3359, 0.6668, 0.9982], ["Si", 0.3308, 0.1643, 0.9999], ["Si", 0.5008, 0.4976, 0.9985], ["Si", 0.6681, 0.8331, 0.999], ["Si", 0.4973, 0.997, 0.0005], ["Si", 0.6715, 0.3321, 0.9993], ["Si", 0.8326, 0.6653, 0.9979], ["Si", 0.8307, 0.1649, 0.0004], ["C", 0.1691, 0.6669, 0.0141], ["C", 0.3328, 0.9992, 0.0153], ["C", 0.1643, 0.166, 0.0144], ["C", 0.3338, 0.5006, 0.0139], ["C", 0.5002, 0.8311, 0.0141], ["C", 0.5028, 0.33, 0.0134], ["C", 0.6661, 0.6653, 0.0135], ["C", 0.833, 0.0001, 0.0136], ["C", 0.6649, 0.1646, 0.0143], ["C", 0.8343, 0.4993, 0.0132], ["C", 0.9987, 0.8325, 0.0139], ["C", 0.9981, 0.3317, 0.0135], ["Si", 0.1675, 0.6664, 0.0568], ["Si", 0.3337, 0.0005, 0.0574], ["Si", 0.1662, 0.167, 0.056], ["Si", 0.3344, 0.5008, 0.0558], ["Si", 0.5005, 0.8325, 0.056], ["Si", 0.5011, 0.3335, 0.0557], ["Si", 0.6663, 0.6663, 0.0556], ["Si", 0.8337, 0.0007, 0.0559], ["Si", 0.6667, 0.1666, 0.0564], ["Si", 0.8332, 0.4999, 0.0557], ["Si", 0.9994, 0.8335, 0.0566], ["Si", 0.9996, 0.3328, 0.0559], ["C", 0.1667, 0.5, 0.0704], ["C", 0.3333, 0.8333, 0.0704], ["C", 0.1667, 1.0, 0.0704], ["C", 0.3333, 0.3333, 0.0704], ["C", 0.5, 0.6667, 0.0704], ["C", 0.5, 0.1667, 0.0704], ["C", 0.6667, 0.5, 0.0704], ["C", 0.8333, 0.8333, 0.0704], ["C", 0.6667, 1.0, 0.0704], ["C", 0.8333, 0.3333, 0.0704], ["C", 0.0, 0.6667, 0.0704], ["C", 0.0, 0.1667, 0.0704], ["Si", 0.1667, 0.5, 0.1129], ["Si", 0.3333, 0.8333, 0.1129], ["Si", 0.1667, 1.0, 0.1129], ["Si", 0.3333, 0.3333, 0.1129], ["Si", 0.5, 0.6667, 0.1129], ["Si", 0.5, 0.1667, 0.1129], ["Si", 0.6667, 0.5, 0.1129], ["Si", 0.8333, 0.8333, 0.1129], ["Si", 0.6667, 1.0, 0.1129], ["Si", 0.8333, 0.3333, 0.1129], ["Si", 0.0, 0.6667, 0.1129], ["Si", 0.0, 0.1667, 0.1129], ["C", 0.1667, 0.6667, 0.127], ["C", 0.3333, 0.0, 0.127], ["C", 0.1667, 0.1667, 0.127], ["C", 0.3333, 0.5, 0.127], ["C", 0.5, 0.8333, 0.127], ["C", 0.5, 0.3333, 0.127], ["C", 0.6667, 0.6667, 0.127], ["C", 0.8333, 0.0, 0.127], ["C", 0.6667, 0.1667, 0.127], ["C", 0.8333, 0.5, 0.127], ["C", 0.0, 0.8333, 0.127], ["C", 0.0, 0.3333, 0.127], ["Si", 0.1667, 0.6667, 0.1693], ["Si", 0.3333, 0.0, 0.1693], ["Si", 0.1667, 0.1667, 0.1693], ["Si", 0.3333, 0.5, 0.1693], ["Si", 0.5, 0.8333, 0.1693], ["Si", 0.5, 0.3333, 0.1693], ["Si", 0.6667, 0.6667, 0.1693], ["Si", 0.8333, 0.0, 0.1693], ["Si", 0.6667, 0.1667, 0.1693], ["Si", 0.8333, 0.5, 0.1693], ["Si", 0.0, 0.8333, 0.1693], ["Si", 0.0, 0.3333, 0.1693], ["C", 1.0, 0.5, 0.1833], ["C", 0.1667, 0.8333, 0.1833], ["C", 0.0, 0.0, 0.1833], ["C", 0.1667, 0.3333, 0.1833], ["C", 0.3333, 0.6667, 0.1833], ["C", 0.3333, 0.1667, 0.1833], ["C", 0.5, 0.5, 0.1833], ["C", 0.6667, 0.8333, 0.1833], ["C", 0.5, 1.0, 0.1833], ["C", 0.6667, 0.3333, 0.1833], ["C", 0.8333, 0.6667, 0.1833], ["C", 0.8333, 0.1667, 0.1833], ["Si", 1.0, 0.5, 0.2257], ["Si", 0.1667, 0.8333, 0.2257], ["Si", 0.0, 0.0, 0.2257], ["Si", 0.1667, 0.3333, 0.2257], ["Si", 0.3333, 0.6667, 0.2257], ["Si", 0.3333, 0.1667, 0.2257], ["Si", 0.5, 0.5, 0.2257], ["Si", 0.6667, 0.8333, 0.2257], ["Si", 0.5, 1.0, 0.2257], ["Si", 0.6667, 0.3333, 0.2257], ["Si", 0.8333, 0.6667, 0.2257], ["Si", 0.8333, 0.1667, 0.2257], ["C", 0.1667, 0.6667, 0.2399], ["C", 0.3333, 0.0, 0.2399], ["C", 0.1667, 0.1667, 0.2399], ["C", 0.3333, 0.5, 0.2399], ["C", 0.5, 0.8333, 0.2399], ["C", 0.5, 0.3333, 0.2399], ["C", 0.6667, 0.6667, 0.2399], ["C", 0.8333, 0.0, 0.2399], ["C", 0.6667, 0.1667, 0.2399], ["C", 0.8333, 0.5, 0.2399], ["C", 0.0, 0.8333, 0.2399], ["C", 0.0, 0.3333, 0.2399], ["H", 0.1667, 0.6667, 0.2638], ["H", 0.3333, 0.0, 0.2638], ["H", 0.1667, 0.1667, 0.2638], ["H", 0.3333, 0.5, 0.2638], ["H", 0.5, 0.8333, 0.2638], ["H", 0.5, 0.3333, 0.2638], ["H", 0.6667, 0.6667, 0.2638], ["H", 0.8333, 0.0, 0.2638], ["H", 0.6667, 0.1667, 0.2638], ["H", 0.8333, 0.5, 0.2638], ["H", 0.0, 0.8333, 0.2638], ["H", 0.0, 0.3333, 0.2638], ["O", 0.9858, 0.9868, 0.9628], ["O", 0.4112, 0.8246, 0.8257], ["Lu", 0.3161, 0.0414, 0.7655], ["O", 0.9571, 0.297, 0.6951], ["O", 0.3703, 0.8746, 0.772], ["O", 0.0049, 0.8116, 0.9047], ["P", 0.9476, 0.5396, 0.8016], ["O", 0.8082, 0.1623, 0.9623], ["P", 0.7638, 0.2498, 0.9412], ["O", 0.8084, 0.151, 0.6497], ["O", 0.6318, 0.681, 0.6948], ["O", 0.1239, 0.4994, 0.8825], ["O", 0.9202, 0.1901, 0.8084], ["P", 0.3309, 0.3332, 0.6632], ["O", 0.0911, 0.8852, 0.7567], ["O", 0.6286, 0.9786, 0.7914], ["O", 0.4931, 0.0093, 0.6507], ["O", 0.9078, 0.0137, 0.9013], ["O", 0.8339, 0.9426, 0.6979], ["O", 0.7425, 0.1636, 0.8456], ["O", 0.0239, 0.5112, 0.9635], ["O", 0.2492, 0.1228, 0.8011], ["O", 0.7023, 0.3254, 0.9614], ["P", 0.4399, 0.4705, 0.8339], ["Lu", 0.7236, 0.2152, 0.7949], ["O", 0.8319, 0.4181, 0.8219], ["O", 0.1302, 0.564, 0.7019], ["O", 0.3988, 0.7441, 0.8932], ["O", 0.3682, 0.5114, 0.9123], ["O", 0.1734, 0.8654, 0.8595], ["P", 0.0408, 0.1352, 0.8873], ["O", 0.1635, 0.0248, 0.6951], ["O", 0.2983, 0.4198, 0.8171], ["Lu", 0.8992, 0.3914, 0.8691], ["O", 0.8323, 0.7954, 0.7533], ["O", 0.4845, 0.9893, 0.965], ["O", 0.0289, 0.0802, 0.7449], ["O", 0.0094, 0.0377, 0.6495], ["O", 0.3346, 0.2008, 0.6493], ["Lu", 0.6866, 0.5058, 0.6824], ["O", 0.0095, 0.7547, 0.7011], ["O", 0.1294, 0.259, 0.9087], ["O", 0.6783, 0.481, 0.7361], ["O", 0.974, 0.2019, 0.8626], ["P", 0.5822, 0.3129, 0.736], ["O", 0.1614, 0.8491, 0.6543], ["P", 0.4619, 0.6392, 0.8924], ["P", 0.5612, 0.2106, 0.895], ["P", 0.8466, 0.1096, 0.8384], ["O", 0.6527, 0.2338, 0.7512], ["O", 0.7897, 0.9516, 0.8393], ["O", 0.1743, 0.3402, 0.9636], ["O", 0.6907, 0.3459, 0.8837], ["O", 0.931, 0.4701, 0.7704], ["O", 0.8186, 0.6505, 0.6504], ["Lu", 0.6549, 0.1444, 0.6797], ["O", 0.9975, 0.48, 0.6531], ["O", 0.4757, 0.4685, 0.6507], ["O", 0.6819, 0.8388, 0.6506], ["O", 0.4926, 0.4788, 0.9632], ["Lu", 0.7898, 0.7711, 0.8142], ["O", 0.6676, 0.8387, 0.9624], ["O", 0.6164, 0.728, 0.9037], ["O", 0.3853, 0.6299, 0.7342], ["O", 0.6669, 0.3305, 0.6504], ["O", 0.4762, 0.0791, 0.807], ["Lu", 0.3357, 0.3109, 0.9357], ["O", 0.8636, 0.4683, 0.7002], ["Lu", 0.1319, 0.2262, 0.791], ["O", 0.2831, 0.8832, 0.7044], ["O", 0.5634, 0.2704, 0.7026], ["Lu", 0.14, 0.4692, 0.9293], ["Lu", 0.9143, 0.6389, 0.7423], ["O", 0.3152, 0.1482, 0.9649], ["P", 0.0134, 0.777, 0.8722], ["O", 0.3354, 0.6742, 0.9614], ["Lu", 0.2269, 0.688, 0.8547], ["P", 0.3744, 0.5085, 0.7533], ["P", 0.9898, 0.4508, 0.6883], ["Lu", 0.3515, 0.7305, 0.696], ["O", 0.578, 0.5717, 0.817], ["O", 0.1975, 0.337, 0.6491], ["O", 0.3134, 0.3305, 0.6958], ["P", 0.686, 0.8369, 0.6861], ["O", 0.1378, 0.1003, 0.8687], ["O", 0.3434, 0.6642, 0.6517], ["O", 0.6352, 0.1421, 0.9198], ["O", 0.4618, 0.2446, 0.9122], ["O", 0.5865, 0.8982, 0.6957], ["Lu", 0.8438, 0.8282, 0.9316], ["P", 0.4705, 0.9274, 0.7995], ["O", 0.8881, 0.3371, 0.9201], ["O", 0.9064, 0.6576, 0.7959], ["P", 0.1508, 0.8799, 0.6895], ["O", 0.4409, 0.345, 0.8495], ["O", 0.4359, 0.262, 0.7505], ["P", 0.9754, 0.9329, 0.7607], ["O", 0.8339, 0.6713, 0.9625], ["O", 0.9643, 0.9689, 0.7937], ["O", 0.4399, 0.5858, 0.859], ["O", 0.096, 0.593, 0.8151], ["Lu", 0.5064, 0.85, 0.9368], ["O", 0.9056, 0.7917, 0.8527], ["Lu", 0.3175, 0.1044, 0.8449], ["O", 0.4785, 0.0872, 0.8737], ["O", 0.9846, 0.6212, 0.8692], ["O", 0.2182, 0.3837, 0.7555], ["Lu", 0.0337, 0.1292, 0.693]]}, "definitions": "The barrier for holes is the channel's valence edge less the insulator's, and that for electrons is the insulator's conduction edge less the channel's. By our own rule, the glass's valence edge passes over one filled level for every 20 anions, which in oxides usually puts it 0.2 to 0.7 eV under the highest, and with nitrogen can put it further. Its conduction edge passes over up to as many empty levels that are spread over fewer than ten atoms.", "run_times": ["r²SCAN and HSE06 on the channel's crystal (8 atoms): 8 s on 16 vCPUs (Intel Xeon).", "melt, quench and vibrations of the glass with PET-MAD, 6 runs (108 atoms): 1,271 to 2,222 s each on 4 vCPUs (AMD EPYC, Intel Xeon).", "r²SCAN relaxation of the glass in the DFT code, 6 runs (108 atoms): 441 to 1,152 s each on 16 vCPUs (AMD EPYC, Intel Xeon).", "levels of the glass in the DFT code, once with HSE06 and twice with dielectric-dependent PBE0, 6 runs (108 atoms): 359 to 1,493 s each on 16 vCPUs (AMD EPYC, Intel Xeon).", "melt and quench of the insulator on the channel with PET-MAD, 10 runs (276 atoms): 870 to 1,468 s each on 16 vCPUs (AMD EPYC, Intel Xeon).", "r²SCAN relaxation of the stack in the DFT code, 10 runs (372 atoms): 247 to 633 s each on 16 vCPUs (AMD EPYC, Intel Xeon)."]}